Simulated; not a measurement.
{"formula": "K3CdCr2Cl9", "space_group": "P-3m1", "property": "magnetocrystalline anisotropy and orbital moments", "method": {"name": "r²SCAN with spin–orbit coupling, by second variation with a local stand-in for r²SCAN's exchange–correlation kernel in the spins' response", "program": "dft", "known_error": "On 20 ferromagnetic metals in our tests, given their measured structures and orders, it had the measured easy direction for 15 and the anisotropy constant within a factor of two for 10, but another order can reverse its sign."}, "notes": ["The finest k-mesh has 1,080 points, with 203 empty bands and a smearing of 0.1 eV.", "The remaining notes are on the crystal's structure and ground state.", "r²SCAN+U+rVV10 can choose the wrong magnetic order, or give one to a crystal that really has none."], "caution": "The crystal's structure or ground state is in some doubt; see the notes after the results.", "values": {"anisotropy_constant_MJ_per_m3": null}, "structure": {"cell": {"a": 7.065, "c": 8.664}, "sites": [["K", "1a", 0, 0, 0], ["K", "2d", "1/3", "2/3", 0.3343], ["Cd", "1b", 0, 0, 0.5], ["Cr", "2d", "1/3", "2/3", 0.8416], ["Cl", "3e", 0.5, 0, 0], ["Cl", "6i", 0.1707, 0.8293, 0.6747]], "relaxed_in": "r²SCAN+U+rVV10 (U = 1 eV on Cr)", "starting_structure": "a calculated one from the Alexandria database"}, "ground_state": {"method": "r²SCAN+U+rVV10", "program": "dft", "energy_above_hull_meV_per_atom": 54, "magnetic_order": "ferromagnetic"}, "notes_on_the_results": {"notes": ["None of the figures below is given as a value, since it is an oxide or a halide that comes out as a metal, which is often false and then spoils the anisotropy.", "Spin–orbit coupling is added to the collinear state by second variation. In r²SCAN the spin moments within atomic spheres are Cr 3.49 μB. This calculation leaves out the U, so its moments and gap differ from the ground state's. The net spin moment gives μ₀M = 0.25 T.", "The easy axis comes out as c. Spins at right angles to it, along a, cost 0.0004 meV per magnetic atom more, so K = 0.0003 MJ/m³, to within about 0.0015 from the k-points and their smearing.", "Orbital moments within atomic spheres, in second variation, with the spins along c and then along a, and positive where parallel to the atom's spin: Cr −0.021 and −0.021 μB.", "The remaining notes are on the crystal's structure and ground state.", "The Cr ions lie on a symmetry axis and, by a rough count from the net moment, may have their d level partly filled, and no run started from a Jahn–Teller distortion that alternates from ion to ion. So r²SCAN+U+rVV10 could have missed a gap that needs such a distortion, or an order of the orbitals or charges.", "The ground state's Fermi level lies about 0.9 eV above a gap of about 0.8 eV, with 2 electrons between them for every 15 atoms, and about 1.1 eV below a gap of about 0.4 eV, with 2 holes between them for every 15 atoms.", "The crystal comes out as a metal with its U, which suits insulators: a U favours moments, and an order of charges or orbitals that would open a gap can be missed."]}, "run_times": {"this_property": ["r²SCAN single point with force-theorem magnetic anisotropy, 2 runs (15 atoms, 135 k-points, spin-polarised): 67 s and 4.2 min (1,080-point k-mesh for the non-self-consistent bands) on 16 vCPUs (Intel Xeon).", "pymatgen, Ewald sums of magnetic dipoles: 1 s on 4 vCPUs (Intel Xeon).", "Together these used 85 vCPU-minutes."]}}